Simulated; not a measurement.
{"series": "Loss of F from HfF2Z2 as a radical, in the gas", "what_changes": "the ligand Z, which stays", "about": "These values are gathered from the members' own records, and the series may have further members that aren't given here. A pair of members is compared in the methods that have both. The methods disagree on it if two put it in opposite orders, each by more than any stated margin, and it's otherwise too close to tell if one is within that margin. Signs are counted likewise. A percentage is null where the mean size is within the margin. Agreement between methods doesn't show that they're right.", "quantities": [{"quantity": "the reaction's enthalpy at 298 K, in kJ/mol", "methods_and_checks": ["Single points, in Gaussian bases, on PBE0-D3(BJ) structures, with shared vibrational and spin–orbit terms. CCSD(T) is in a triple-zeta basis, with MP2's correction to quadruple zeta. A member may never have been made. The check that follows covers only the members that are marked as within it. On 30 measured transition metals' bond enthalpies (nearly all to F, Cl or methyl, and none of them to Zr or Hf), ωB97M-V is off by a mean of 18 kJ/mol (4.8%), and passes the marks that were set beforehand."], "members": [{"member": "HfCp2F2 (Z = Cp)", "ωB97M-V": 606.1, "PBE0-D3(BJ)": 586.8, "r²SCAN-D4": 603.7, "ωB97M(2)": 601.9, "CCSD(T)": 609.9}, {"member": "HfF2Cl2 (Z = Cl)", "ωB97M-V": 660.5, "PBE0-D3(BJ)": 646.1, "r²SCAN-D4": 660.5, "ωB97M(2)": 657.3, "CCSD(T)": 668.7}, {"member": "HfF2(OH)2 (Z = OH, hydroxo)", "ωB97M-V": 665.8, "PBE0-D3(BJ)": 648.2, "r²SCAN-D4": 660.8, "ωB97M(2)": 659.5, "CCSD(T)": 671.9}], "agreement": {"margin": 4.0, "all methods": {"on_each_member's_sign": {"agree": 3, "disagree": 0}, "on_each_pair's_order": {"agree": 2, "disagree": 0, "too_close_to_tell": 1}}, "PBE0-D3(BJ) against ωB97M-V": {"on_each_member's_sign": {"agree": 3, "disagree": 0}, "on_each_pair's_order": {"agree": 2, "disagree": 0, "too_close_to_tell": 1}, "mean_difference": -17.1, "mean_absolute_difference_as_percent_of_the_mean_size": 2.7, "mean_absolute_difference_in_changes_between_members_as_percent_of_their_mean_size": 8.2}, "r²SCAN-D4 against ωB97M-V": {"on_each_member's_sign": {"agree": 3, "disagree": 0}, "on_each_pair's_order": {"agree": 2, "disagree": 0, "too_close_to_tell": 1}, "mean_difference": -2.47, "mean_absolute_difference_as_percent_of_the_mean_size": 0.4, "mean_absolute_difference_in_changes_between_members_as_percent_of_their_mean_size": 8.4}, "ωB97M(2) against ωB97M-V": {"on_each_member's_sign": {"agree": 3, "disagree": 0}, "on_each_pair's_order": {"agree": 2, "disagree": 0, "too_close_to_tell": 1}, "mean_difference": -4.57, "mean_absolute_difference_as_percent_of_the_mean_size": 0.7, "mean_absolute_difference_in_changes_between_members_as_percent_of_their_mean_size": 5.2}, "CCSD(T) against ωB97M-V": {"on_each_member's_sign": {"agree": 3, "disagree": 0}, "on_each_pair's_order": {"agree": 2, "disagree": 0, "too_close_to_tell": 1}, "mean_difference": 6.03, "mean_absolute_difference_as_percent_of_the_mean_size": 0.9, "mean_absolute_difference_in_changes_between_members_as_percent_of_their_mean_size": 7.4}}}, {"quantity": "the length of the bond that breaks, in Å", "methods_and_checks": ["Relaxed in PBE0-D3(BJ), in the DFT code. On 33 measured gas-phase bond lengths, PBE0-D3(BJ) is off by a mean of 0.009 Å (0.5%), and passes the marks that were set beforehand."], "members": [{"member": "HfCp2F2 (Z = Cp)", "PBE0-D3(BJ)": 1.93}, {"member": "HfF2Cl2 (Z = Cl)", "PBE0-D3(BJ)": 1.876}, {"member": "HfF2(OH)2 (Z = OH, hydroxo)", "PBE0-D3(BJ)": 1.904}]}]}